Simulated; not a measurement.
{"property": "formation energy and charge levels of a defect in a 2D semiconductor or insulator", "host": "monolayer WS₂ (2H)", "formula": "WS2", "defect": "F on a site of S beside a vacancy on a site of S in the same plane of atoms", "symbol": "F_S–v_S", "series": ["Atoms on a site of S, beside a vacancy on a site of S in the same plane of atoms, in monolayer WS₂, with what is put in changing", "Monolayers with F on the site of an anion beside a vacancy on the site of an anion in the same plane of atoms, with the host changing"], "method": "Plane-wave PAW DFT in our DFT code, on a free-standing monolayer that repeats only in its plane, with no symmetry and no vibrations. r²SCAN+rVV10 made 58 rough relaxations in a cell of 48 sites at one k-point, from different sites, remade bonds, random moves and net spins, and from the lowest neutral shapes among 120 relaxations in the learned potential PET-MAD and in another. r²SCAN+rVV10 relaxed the lowest few at each charge in the main cell of 108 sites at Γ, and HSE06, which has no dispersion here, relaxed the lowest few of those, and each charge's shape at the next. r²SCAN+rVV10 also tried HSE06's lowest. rev-vdW-DF2 relaxed only r²SCAN+rVV10's lowest, or failing that HSE06's. Each of these three functionals has its own lattice, which is held. Forces were brought under 0.025 eV/Å. The charges from −2 to +2 were tried. The screened hybrid is a single point on HSE06's structure. It is r²SCAN with a share of exact exchange that follows the sheet's calculated screening, from 7% at short range to 100% at long range. Spin–orbit coupling is only in the values that name it, which are single points with any moment along the normal. Each listed charge's lowest state in the main cell was tested by our DFT code's search for lower electronic states. A charged cell is corrected to a lone defect by our own form of the dielectric-slab correction (after Komsa and others, Phys. Rev. X 4, 031044), with r²SCAN+rVV10's static polarisabilities and the far atoms' potentials.", "lab_check_and_known_error": "This kind missed its lab check for levels, sites and ionisation energies, and passed it for the type of doping. The levels were measured by tunnelling in Mo and W dichalcogenides on substrates, while these sheets are free, and are themselves uncertain by 0.1 to 0.35 eV. With spin–orbit shifts added, HSE06's one-electron levels missed 21 measured depths by 0.30 eV on average (14% of the gap, against a mark of 10%), mostly by being shallower, and ordered 87% of clearly different pairs rightly. Its charge transition levels missed 12 by 0.29 eV (15%), the screened hybrid's by 0.27 (14%), and both ordered only 55% rightly. HSE06 had the measured type of doping in 24 of 26 cases, and the site, shape or spin in 10 of 14, some of them measured on thicker crystals, and two hosts' ionisation energies missed by 3% on average. Before doubtful measurements were set aside those were 25 of 29, 10 of 15 and, for three hosts, 6%. No formation energy was checked against a measurement. In r²SCAN+rVV10, and mostly in Mo and W dichalcogenides, a cell about twice as large moved formation energies and levels by 0.02 eV on average (under 1% of the mean energy or gap), though a shallow carrier's can move by 0.2. In that functional VASP repeated 49 formation energies to 0.02 eV on average (0.7% of their mean size), and 99 levels to under 0.01 eV (0.3% of the gap). In 59 cases from across this kind, a search with three times the starts found an HSE06 state that was over 0.1 eV lower (4% of a typical gap) at 10 of 195 charges, by up to 0.85 eV, though at none in a Mo or W dichalcogenide.", "definitions": "A defect counts as named while its guests stay near their sites and no other atom leaves its own by most of a bond. Other defects of the same atoms, such as swaps, weren't searched in full. Charge transition levels are thermodynamic, between the lowest shapes and spins found at each charge, and include the weakly screened energy of charging a sheet in vacuum. Of the band gaps, only the screened hybrid's and G₀W₀'s have that energy too, so a level just beyond another method's edge (a negative depth) can be inside a free sheet's gap. The screened hybrid's depths can be a few tenths of an eV too large, as its gap is mostly wider than G₀W₀'s and lacks spin–orbit coupling. A substrate or a dielectric would narrow the gap, and make donors and acceptors shallower. A carrier spreads over the cell if its mean weight on the outer half of the atoms is over 60% of that on all. A charge that is only such a carrier isn't counted, and a method that doesn't hold a charge has no value for its levels. A defect that is positive at mid-gap acts as a donor, and one that is negative as an acceptor, while a neutral one may still be a deep trap. There two charges are given where a level lies within 0.1 eV, and a neutral defect's spread carrier counts as given up. The screening length is 2π times the in-plane polarisability. One-electron levels are Kohn–Sham eigenvalues above that method's valence band, aligned by the far atoms with no charge correction. They're among the ten bands on either side of the last filled one, less those that spread over the cell. Without spin or spin–orbit coupling each holds two electrons. HSE06's solid reservoirs have r²SCAN+rVV10's cells, which are scaled to its own minimum unless they hold layers, chains or molecules. In a limit that is rich in one of the host's elements, the monolayer sets the other's, and no further compound is considered. A method in which the monolayer is unstable against its elements has no such limits. Heights count from the bent sheet, and nearest atoms are in Å from the defect's middle, with z along the normal. Moments are Hirshfeld's. A small v is a vacancy.", "notes": ["At the charge +2, r²SCAN+rVV10 didn't hold a further hole at the defect.", "In r²SCAN+rVV10 the level to the charge -2 lies well inside the conduction band, and isn't listed."], "host_values": {"lattice_constants_Å": {"HSE06": [3.159], "r²SCAN+rVV10": [3.17], "rev-vdW-DF2": [3.173]}, "bonds_in_HSE06_Å": {"W–S": [2.4]}, "band_gap_eV": {"HSE06": 2.36, "screened hybrid": 2.93, "r²SCAN+rVV10": 1.97, "rev-vdW-DF2": 1.86, "r²SCAN+rVV10 with spin–orbit coupling": 1.71, "G₀W₀ from r²SCAN, on HSE06's structure": 2.7}, "valence_band_from_the_vacuum_eV": {"HSE06": -6.11, "screened hybrid": -6.43, "r²SCAN+rVV10": -5.95, "rev-vdW-DF2": -5.93, "r²SCAN+rVV10 with spin–orbit coupling": -5.72}, "static_screening_length_in_r²SCAN+rVV10_Å": 37.7, "formation_energy_eV_per_formula_unit": {"HSE06": -2.74, "r²SCAN+rVV10": -2.55, "rev-vdW-DF2": -2.49}}, "formation_energy_when_neutral_eV": {"from F₂ gas and α-S": {"HSE06": 2.98, "r²SCAN+rVV10": 2.63, "rev-vdW-DF2": 2.68}, "on the two limits": "They are lower bounds, since a guest's own compounds with the host's elements may form first, which can raise them by several eV.", "W-rich, with F from F₂ gas": {"HSE06": 0.23, "r²SCAN+rVV10": 0.08, "rev-vdW-DF2": 0.19}, "S-rich, with F from F₂ gas": {"HSE06": 2.98, "r²SCAN+rVV10": 2.63, "rev-vdW-DF2": 2.68}}, "energy_to_part_it_into_its_two_neutral_defects_eV": {"HSE06": 0.17, "r²SCAN+rVV10": 0.22, "rev-vdW-DF2": 0.21}, "charge_with_the_Fermi_level_at_mid_gap": {"HSE06": "0", "screened hybrid": "0", "r²SCAN+rVV10": "0", "rev-vdW-DF2": "0"}, "charges_stable_within_the_gap": {"HSE06": [1, 0, -1], "screened hybrid": [1, 0, -1]}, "charge_transition_levels": [{"transition": "(+1/0)", "from_the_vacuum_eV": {"HSE06": -5.17, "screened hybrid": -5.19, "r²SCAN+rVV10": -5.18, "rev-vdW-DF2": -5.22, "r²SCAN+rVV10 with spin–orbit coupling": -5.18}, "above_the_valence_band_eV": {"HSE06": 0.95, "screened hybrid": 1.24, "r²SCAN+rVV10": 0.77, "rev-vdW-DF2": 0.71, "r²SCAN+rVV10 with spin–orbit coupling": 0.54}, "below_the_conduction_band_eV": {"HSE06": 1.41, "screened hybrid": 1.69, "r²SCAN+rVV10": 1.2, "rev-vdW-DF2": 1.16, "r²SCAN+rVV10 with spin–orbit coupling": 1.17}}, {"transition": "(0/-1)", "from_the_vacuum_eV": {"HSE06": -4.15, "screened hybrid": -4.16, "r²SCAN+rVV10": -4.2, "rev-vdW-DF2": -4.36, "r²SCAN+rVV10 with spin–orbit coupling": -4.21}, "above_the_valence_band_eV": {"HSE06": 1.96, "screened hybrid": 2.27, "r²SCAN+rVV10": 1.76, "rev-vdW-DF2": 1.57, "r²SCAN+rVV10 with spin–orbit coupling": 1.52}, "below_the_conduction_band_eV": {"HSE06": 0.4, "screened hybrid": 0.66, "r²SCAN+rVV10": 0.22, "rev-vdW-DF2": 0.3, "r²SCAN+rVV10 with spin–orbit coupling": 0.19}}], "agreement_of_the_methods": "HSE06, r²SCAN+rVV10 and rev-vdW-DF2 agree on the sign of the formation energy from the elements, and span 0.35 eV, or 12% of the largest. HSE06, screened hybrid, r²SCAN+rVV10 and rev-vdW-DF2 agree on its charge at mid-gap. From the vacuum, the 4 functionals' (+1/0) levels span 0.05 eV, or 2% of HSE06's gap. From the vacuum, the 4 functionals' (0/-1) levels span 0.21 eV, or 9% of HSE06's gap.", "states": [{"charge": 1, "method": "HSE06", "net_spin_μB": 0, "structure": "One F lies 0.38 Å inwards and 0.06 Å sideways from a site of S, with 3 W at 2.17 and 2.22 (×2) Å. A site of S is empty, and around it W–W is 2.98 and 3.01 (×2) Å, against 3.16 Å in the perfect sheet. The two sites are 3.16 Å apart, in one plane of atoms.", "Bader_charges_e": ["F -0.74"], "one_electron_levels_in_the_gap_eV": {"HSE06": ["1.67: empty, 68% on W, 30% on S", "1.77: empty, 68% on W, 30% on S", "2.21: empty, 74% on W, 23% on S", "2.33: empty, 64% on W, 28% on S, 8% on F"], "r²SCAN+rVV10 with spin–orbit coupling": ["0.96 (×2): empty", "1.19 (×2): empty", "1.46 (×2): empty", "1.53 (×2): empty"]}, "charge_correction_eV": 0.77, "nearest_atoms": ["F 0.78 -1.34 1.10", "W 2.34 -0.48 -0.13", "W 0.80 -3.21 -0.10", "W -0.77 -0.39 -0.19", "W 0.72 2.19 -0.15", "W -2.29 2.22 -0.14", "S 0.78 -1.41 -1.69", "S -2.22 -1.27 1.46", "S 2.23 1.27 1.46", "S 0.74 3.96 1.47", "S -3.83 1.35 1.48", "S -2.30 3.99 1.47", "S 3.88 -1.38 1.49", "S -0.74 -4.07 1.51", "S 2.35 -4.08 1.50", "S -0.80 1.34 -1.77"]}, {"charge": 0, "method": "HSE06", "net_spin_μB": 1, "structure": "One F lies 0.38 Å inwards and 0.10 Å sideways from a site of S, with 3 W at 2.21 (×2) and 2.23 Å. A site of S is empty, and around it W–W is 2.96, 3.03 and 3.09 Å, against 3.16 Å in the perfect sheet. The two sites are 3.16 Å apart, in one plane of atoms.", "largest_moments_μB": ["W 0.44", "W 0.36", "W -0.06"], "Bader_charges_e": ["F -0.74"], "one_electron_levels_in_the_gap_eV": {"HSE06": ["0.99: up, filled, 69% on W, 29% on S", "2.19: up, empty, 70% on W, 29% on S", "2.01: down, empty, 66% on W, 31% on S", "2.25: down, empty, 74% on W, 25% on S"], "r²SCAN+rVV10 with spin–orbit coupling": ["0.83: filled", "1.29: empty", "1.50: empty", "1.58 (×2): empty", "1.62: empty", "1.66: empty"]}, "nearest_atoms": ["F 0.75 -1.34 1.09", "W 0.81 -3.20 -0.10", "W 2.37 -0.45 -0.14", "W -0.82 -0.42 -0.19", "W -2.24 2.18 -0.12", "W 0.79 2.22 -0.19", "S 0.81 -1.39 -1.68", "S 2.26 1.30 1.46", "S -2.24 -1.29 1.49", "S -2.26 3.98 1.48", "S 0.78 3.97 1.45", "S -3.79 1.32 1.49", "S 3.89 -1.36 1.48", "S 2.37 -4.07 1.51", "S -0.72 -4.07 1.51", "S -0.76 1.33 -1.77"], "next_states_found": [{"higher_by_eV": {"HSE06": 0.14}, "net_spin_μB": 1, "structure": "One F lies 0.21 Å inwards and 0.49 Å sideways from a site of S, with 2 W at 2.09 and 2.15 Å. From it, that site's other neighbours are 1 W at 2.81 Å. A site of S is empty, and around it W–W is 2.98 and 3.00 (×2) Å, against 3.16 Å in the perfect sheet. The two sites are 3.16 Å apart, in one plane of atoms."}]}, {"charge": -1, "method": "HSE06", "net_spin_μB": 0, "structure": "One F lies 0.26 Å inwards and 0.29 Å sideways from a site of S, with 3 W at 2.15, 2.19 and 2.61 Å. A site of S is empty, and around it W–W is 2.90, 3.07 and 3.14 Å, against 3.16 Å in the perfect sheet. The two sites are 3.16 Å apart, in one plane of atoms.", "Bader_charges_e": ["F -0.76"], "one_electron_levels_in_the_gap_eV": {"HSE06": ["1.12: filled, 68% on W, 28% on S", "2.35: empty, 74% on W, 24% on S"], "r²SCAN+rVV10 with spin–orbit coupling": ["0.95 (×2): filled", "1.67 (×2): empty"]}, "charge_correction_eV": 0.79, "nearest_atoms": ["F 0.65 -1.40 1.23", "W 0.89 -3.12 -0.04", "W -0.74 -0.33 -0.09", "W -2.16 2.20 -0.11", "W 0.98 2.20 -0.25", "W 2.50 -0.30 -0.25", "S 0.88 -1.30 -1.62", "S -2.20 -1.24 1.53", "S -0.64 -4.02 1.55", "S 0.91 3.97 1.40", "S -2.16 4.01 1.48", "S 3.96 -1.26 1.42", "S -3.71 1.37 1.51", "S 2.42 1.36 1.44", "S 2.48 -4.00 1.53", "S -0.66 1.36 -1.75", "W -2.21 -3.13 -0.02"], "next_states_found": [{"higher_by_eV": {"HSE06": 0.15}, "net_spin_μB": 2, "structure": "One F lies 0.21 Å inwards and 0.24 Å sideways from a site of S, with 3 W at 2.14, 2.21 and 2.60 Å. A site of S is empty, and around it W–W is 2.92, 3.08 and 3.12 Å, against 3.16 Å in the perfect sheet. The two sites are 3.16 Å apart, in one plane of atoms."}]}], "lowest_neutral_shapes_of_the_search": [{"method": "r²SCAN+rVV10, roughly, in the small cell", "above_the_lowest_eV": 0.0, "net_spin_μB": 1, "structure": "One F lies 0.36 Å inwards and 0.09 Å sideways from a site of S, with 3 W at 2.21 and 2.25 (×2) Å. A site of S is empty, and around it W–W is 2.98, 3.05 and 3.10 Å, against 3.17 Å in the perfect sheet. The two sites are 3.16 Å apart, in one plane of atoms."}, {"method": "r²SCAN+rVV10, roughly, in the small cell", "above_the_lowest_eV": 0.2, "net_spin_μB": 1, "structure": "One F lies 0.20 Å inwards and 0.48 Å sideways from a site of S, with 2 W at 2.09 and 2.16 Å. From it, that site's other neighbours are 1 W at 2.80 Å. A site of S is empty, and around it W–W is 2.99 and 3.02 (×2) Å, against 3.17 Å in the perfect sheet. The two sites are 3.18 Å apart, in one plane of atoms."}], "run_times": ["r²SCAN+rVV10 single point in our DFT code (48 atoms): 13 s on 4 vCPUs (AMD EPYC).", "r²SCAN+rVV10 rough relaxations of the search, up to eight in turn, in our DFT code, 16 runs (47 atoms): 24 to 1,303 s each on 4 vCPUs (AMD EPYC 9755).", "relaxations with a learned potential, and not DFT (47 atoms): 2 s on one shared H100.", "relaxations with the learned potential PET-MAD, and not DFT (47 atoms): 106 s on 16 vCPUs (AMD EPYC).", "r²SCAN+rVV10 single point in our DFT code, 5 runs (107 to 108 atoms): 25 to 129 s each on 16 vCPUs (AMD EPYC, AMD EPYC 9755).", "r²SCAN+rVV10 relaxation in our DFT code, 10 runs (107 atoms): 96 to 510 s each on 16 vCPUs (AMD EPYC 9755, Intel Xeon 6975P-C).", "HSE06 single point in our DFT code (108 atoms): 15 s on one H200.", "HSE06 relaxation in our DFT code, 8 runs (107 atoms): 17 to 43 s each on one H100.", "HSE06 search for a lower electronic state in our DFT code, 3 runs (107 atoms): 44 to 137 s each on one H100.", "r²SCAN+rVV10 search for a lower electronic state in our DFT code, 3 runs (107 atoms): 366 to 552 s each on 16 vCPUs (AMD EPYC 9755, Intel Xeon 6975P-C).", "screened hybrid single point in our DFT code (108 atoms): 26 s on one H100.", "screened hybrid single point with a search for a lower electronic state in our DFT code, 3 runs (107 atoms): 44 to 101 s each on one H100.", "rev-vdW-DF2 single point in our DFT code (108 atoms): 22 s on 16 vCPUs (AMD EPYC).", "rev-vdW-DF2 relaxation with a search for a lower electronic state in our DFT code, 3 runs (107 atoms): 89 to 230 s each on 16 vCPUs (AMD EPYC 9755, Intel Xeon 6975P-C).", "r²SCAN+rVV10 spin–orbit single point in our DFT code (108 atoms): 12 s on one H200.", "r²SCAN+rVV10 spin–orbit single point with a search for a lower electronic state in our DFT code, 3 runs (107 atoms): 17 to 49 s each on one H100."]}